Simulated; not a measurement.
{"formula": "Ta4AlC2As", "space_group": "P-6m2", "property": "relaxed structure and formation energy", "method": {"name": "r²SCAN", "program": "dft", "known_error": "On alloys and other crystals with few anions or none in our tests, it missed measured formation enthalpies by 0.05 eV per atom and volumes by 1.5% on average. Its competing phases and elements may have used any of our builds. Put on one zero, their energies agreed within 0.13 meV per atom in nine of ten, but about one magnetic run in fifty ended in another state."}, "notes": ["A learned potential took the relaxation's first steps, and DFT finished it. No distortion of lower symmetry was looked for, except any that an order of spins or orbitals brings, so the crystal may be unstable against one.", "The values with spin–orbit coupling rest on a further run, with no atom moved. All the others leave it out.", "The hull is built from a list of measured and predicted phases of these elements, in the same method. Most of those were relaxed by a learned potential and then loosely by DFT, which in a few left the potential's cell as it was.", "In our tests the cohesive energies of 22 transition metals missed by 0.4 eV per atom on average, and a compound carries its elements' errors in proportion.", "The states at the Fermi level are averaged over about 0.1 eV.", "A label such as Ta1 counts that element's sites, in the structure's order.", "Our list of phases has no other structure of this formula, so none was compared."], "structure": {"cell": {"a": 3.211, "c": 12.802}, "sites": [["Ta", "2g", 0, 0, 0.3532], ["Ta", "2h", "1/3", "2/3", 0.1694], ["Al", "1a", 0, 0, 0], ["C", "2i", "2/3", "1/3", 0.2603], ["As", "1d", "1/3", "2/3", 0.5]], "relaxed_in": "r²SCAN", "before_relaxation": {"source": "a calculated one from the Open Quantum Materials Database", "space_group": "P-6m2", "cell": {"a": 3.219, "c": 12.906}, "sites": [["Ta", "2g", 0, 0, 0.352], ["Ta", "2h", "1/3", "2/3", 0.1688], ["Al", "1a", 0, 0, 0], ["C", "2i", "2/3", "1/3", 0.2592], ["As", "1d", "1/3", "2/3", 0.5]]}}, "values": {"formation_energy_eV_per_atom": -0.588, "energy_above_hull_meV_per_atom": 92, "cohesive_energy_eV_per_atom": 7.28, "band_gap_eV": 0.0, "states_at_fermi_level_per_eV_per_atom": 0.32, "unenhanced_sommerfeld_coefficient_mJ_per_K2_per_mol_of_atoms": 0.76, "density_g_per_cm3": 12.34, "volume_Å3_per_atom": 14.29, "magnetic_order": "none", "formation_energy_with_spin_orbit_eV_per_atom": -0.587, "band_gap_with_spin_orbit_eV": 0.0, "states_at_fermi_level_with_spin_orbit_per_eV_per_atom": 0.34, "dimensions_of_bonding": 3, "is_polar": false, "nearest_neighbours_Å": {"Ta–C": 2.19, "Ta–As": 2.64, "Ta–Al": 2.85}, "neighbours": {"Ta1": "3 C at 2.20 Å, 3 As at 2.64 Å and 9 Ta (3 at 3.00 and 6 at 3.21 Å) [TaC₃As₃ octahedron, angles 75 to 95°]", "Ta2": "3 C at 2.19 Å, 3 Al at 2.85 Å and 9 Ta (3 at 3.00 and 6 at 3.21 Å)", "Al": "6 Ta at 2.85 Å and 6 Al at 3.21 Å [anticuboctahedron]", "C": "6 Ta (3 at 2.19 and 3 at 2.20 Å)", "As": "6 Ta at 2.64 Å"}, "lowest_mixture_of_other_formulas": [{"formula": "Ta2C", "space_group": "P-3m1", "share_of_atoms": 0.75, "formation_energy_eV_per_atom": -0.698, "structure_is_from": "the Materials Project"}, {"formula": "AlAs", "space_group": "F-43m", "share_of_atoms": 0.25, "formation_energy_eV_per_atom": -0.626, "structure_is_from": "the Materials Project"}], "energy_above_that_mixture_meV_per_atom": 92}, "notes_on_the_results": {"notes": ["Through its 3 C and 3 As, Ta1 shares a face with 1 Ta, edges with 9 Ta, and corners with 9 Ta (Ta–C/As–Ta 139 to 179°). Through its 3 C, Ta2 shares edges with 3 Ta, and corners with 9 Ta (Ta–C–Ta 94 to 179°). That count leaves out Al.", "The formation energy is relative to bcc Ta, fcc Al, graphite and black As (not its usual form).", "No lower state came from starting with parallel spins."]}, "run_times": {"relaxation_and_ground_state": ["r²SCAN single point, 5 runs (8 atoms): from 8 s (363 k-points, light settings) to 16 s (900 k-points) on 4 vCPUs (AMD EPYC), summing to 59 s.", "r²SCAN relaxation (8 atoms, 432 k-points, 5 steps): 22 s on 4 vCPUs (AMD EPYC).", "r²SCAN relaxation (8 atoms, 900 k-points, 4 steps): 7 s on 16 vCPUs (AMD EPYC).", "r²SCAN single point with band energies (8 atoms, 432 k-points, bands at 150 k-points): 30 s on 4 vCPUs (AMD EPYC).", "r²SCAN single point with density of states (8 atoms, 243 k-points, 1,944-point k-mesh for the density of states): 22 s on 4 vCPUs (AMD EPYC).", "r²SCAN+SOC single point with density of states (8 atoms, 243 k-points, 1,944-point k-mesh for the density of states): 18 s on 16 vCPUs (AMD EPYC).", "Together these used 16 vCPU-minutes."]}}